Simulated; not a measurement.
{"formula": "SrPdCu2Ga4", "space_group": "R-3m", "property": "orbital make-up of the electronic states", "method": {"name": "r²SCAN, with Löwdin's projections of the states", "program": "our DFT code", "known_error": "In our tests on 61 crystals, our DFT code and VASP agreed within 0.05 eV on a centre and 1 point on a share nine times in ten, but another choice of orbitals often changes a share by 10 to 60% of itself, and typically moves a centre by 0.1 eV, or by 0.3 for an early metal's d and 0.7 for a metal's p."}, "notes": ["Our DFT code projects the states on free atoms' orbitals, made orthogonal by Löwdin's method, and our own script averages over energy, so counts and shares are approximate.", "A shell's centre is the mean energy of the middle 80% of its filled states, over all its element's atoms, and its marks are the means around their 10% and 90% points. Its count includes its share of the bonds, so a formally empty shell has one too.", "Energies are from the Fermi level, and states are counted down to −12 eV, or −17 for Ga 4s and Ga 4p. A shell may have gaps between its marks, so its centre is a mean and needn't be a level. Weight in a distant band can pull a mark far out, and the centre too.", "Densities of states are of both spins, and are converged to about 5%, except beside narrow peaks and in dips. Those at the Fermi level are averaged over about 0.1 eV, so beside a steep edge they take in its tail.", "The rest of the states lies in shells that aren't named, such as most elements' outer s, or in no orbital, as between the atoms. Most metals' empty p shells aren't projected on, so their neighbours' counts and shares take in part of that weight.", "The empty d shell of Sr is projected on for the shares, and not for the counts.", "The d shell of Sr is wide enough to take in part of the neighbours' states, so its weight at the Fermi level can be too high."], "values": {"filled_shells": {"Pd 4d": {"electrons_per_atom": 9.3, "centre_eV": -3.76, "lower_mark_eV": -5.9, "upper_mark_eV": -2.0}, "Cu 3d": {"electrons_per_atom": 9.7, "centre_eV": -3.48, "lower_mark_eV": -4.4, "upper_mark_eV": -2.6}, "Ga 4s": {"electrons_per_atom": 1.3, "centre_eV": -6.37, "lower_mark_eV": -9.6, "upper_mark_eV": -1.5}, "Ga 4p": {"electrons_per_atom": 2.4, "centre_eV": -3.31, "lower_mark_eV": -7.9, "upper_mark_eV": -0.6}}, "states_at_the_fermi_level_per_eV_per_atom": 0.32, "mean_states_per_eV_per_atom_in_ranges_from_the_fermi_level": {"−1.5 to 0 eV": 0.39, "−0.3 to 0 eV": 0.32, "0 to 0.3 eV": 0.32, "0 to 1.5 eV": 0.25}, "shares_at_the_fermi_level_percent": {"Ga 4p": 55, "Sr 4d": 14, "Pd 4d": 9, "Cu 3d": 8, "Ga 4s": 7, "the rest": 7}, "states_at_the_fermi_level_per_eV_per_atom_of_its_element": {"Sr 4d": 0.36, "Pd 4d": 0.24, "Cu 3d": 0.096, "Ga 4s": 0.044, "Ga 4p": 0.35}}, "structure": {"cell": {"a": 4.176, "c": 28.618}, "sites": [["Sr", "3a", 0, 0, 0], ["Pd", "3b", 0, 0, 0.5], ["Cu", "6c", 0, 0, 0.2277], ["Ga", "6c", 0, 0, 0.1278], ["Ga", "6c", 0, 0, 0.4077]], "relaxed_in": "r²SCAN", "starting_structure": "a calculated one from the Alexandria database"}, "ground_state": {"method": "r²SCAN", "program": "our DFT code", "energy_above_hull_meV_per_atom": 100, "magnetic_order": "none"}, "notes_on_the_results": {"notes": ["Within 1.5 eV of the Fermi level the density of states, per eV and atom and averaged over about 0.1 eV, is highest (0.61) at the lower end of that range. Within 1.5 eV of the Fermi level it is lowest (0.20) at +1.30 eV."]}, "run_times": {"this_property": ["Our DFT code, r²SCAN single point with density of states, 2 runs (8 atoms, 10×10×10 k-mesh, 18×18×18 k-mesh for the density of states): 29 to 33 s each on 16 vCPUs (AMD EPYC).", "Of these, the runs added for the analysis of the shells (methods run: r²SCAN) used 7.7 vCPU-minutes.", "Of these, the runs added for the analysis of the Fermi level (methods run: r²SCAN) used 8.8 vCPU-minutes.", "A calculation may also rest on runs that weren't added for it."]}}